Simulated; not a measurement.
{"formula": "MnNiCuAl", "space_group": "F-43m", "property": "Bader charges", "method": {"name": "r²SCAN, with Bader's analysis of the density", "program": "our DFT code", "known_error": "In our tests on over 100 crystals, our DFT code's and VASP's mean charges of an element differed by 0.01 e in the median, and by about 0.3 e at most, in perchlorates, where our DFT code's match a calculation with all the electrons."}, "notes": ["A Bader charge is not an oxidation state: in a salt it's usually smaller, and in an alloy it also counts how the atoms share the space.", "Our own script averages the atoms' charges, and gives any maximum of the density on a bond between two like atoms of a non-metal or metalloid to those atoms.", "Electrons between the atoms, as in an electride, count as an atom's unless the density has a maximum there.", "The remaining notes are on the crystal's structure and ground state.", "r²SCAN can give a metal moments that are too large, or that the real one lacks, and can choose the wrong order."], "structure": {"cell": {"a": 5.831}, "sites": [["Mn", "4a", 0, 0, 0], ["Ni", "4c", 0.25, 0.25, 0.25], ["Cu", "4d", 0.75, 0.75, 0.75], ["Al", "4b", 0.5, 0.5, 0.5]], "relaxed_in": "r²SCAN", "starting_structure": "a calculated one from the Open Quantum Materials Database"}, "values": {"mean_charges_e": {"Mn": 0.57, "Ni": -1.25, "Cu": -0.93, "Al": 1.61}, "mean_basin_volumes_Å3": {"Mn": 11.2, "Ni": 16.1, "Cu": 15.0, "Al": 7.2}}, "ground_state": {"method": "r²SCAN", "program": "our DFT code", "energy_above_hull_meV_per_atom": 32, "magnetic_order": "ferromagnetic"}, "run_times": {"this_property": ["Our DFT code, r²SCAN single point with Bader charges (4 atoms, 16×16×16 k-mesh, spin-polarised): 41 s on 4 vCPUs (AMD EPYC)."]}}